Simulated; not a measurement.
{"formula": "Y6CoBr10", "space_group": "P-1", "property": "relaxed structure and formation energy", "method": {"name": "r²SCAN+rVV10", "program": "dft", "known_error": "On compounds with a large volume per atom in our tests, it missed measured formation enthalpies by 0.06 eV per atom and volumes by 1.7% on average. Its competing phases and elements may have used any of our builds. Put on one zero, their energies agreed within 0.13 meV per atom in nine of ten, but about one magnetic run in fifty ended in another state."}, "notes": ["The hull is built from a list of measured and predicted phases of these elements, in the same method. Most of those were relaxed by a learned potential and then loosely by DFT, which in a few left the potential's cell as it was.", "In our tests the cohesive energies of 22 transition metals missed by 0.4 eV per atom on average, and a compound carries its elements' errors in proportion.", "A label such as Y1 counts that element's sites, in the structure's order.", "Our list of phases has no other structure of this formula, so none was compared.", "Its gap is called direct or indirect in the zone of the magnetic cell, which is twice as large as the crystal's primitive cell and folds its bands.", "Without a U, the gap in r²SCAN+rVV10 of a compound with moments on an open d shell can be several times too narrow.", "r²SCAN+rVV10 can choose the wrong magnetic order, or give one to a crystal that really has none."], "caution": "Some of these results are doubtful; see the notes after them.", "values": {"formation_energy_eV_per_atom": -1.777, "energy_above_hull_meV_per_atom": 0, "cohesive_energy_eV_per_atom": 4.48, "band_gap_eV": 0.39, "gap_is_direct": false, "least_direct_gap_eV": 0.44, "density_g_per_cm3": 4.51, "volume_Å3_per_atom": 30.15, "magnetic_order": "antiferromagnetic", "kind_of_order_is_decided_in_this_method": false, "net_moment_μB_per_formula_unit": 0.0, "dimensions_of_bonding": 3, "is_polar": false, "nearest_neighbours_Å": {"Y–Co": 2.51, "Y–Br": 2.78}, "neighbours": {"Y1, Y2 and Y3": "1 Co at 2.51 to 2.64 Å, 5 Br at 2.78 to 3.02 Å and 4 Y at 3.57 to 3.78 Å", "Co": "6 Y (2 at 2.51, 2 at 2.63 and 2 at 2.64 Å) [octahedron]", "Br1, Br2 and Br3": "3 Y at 2.88 to 3.02 Å", "Br4": "2 Y at 2.78 and 2.82 Å (79° apart)", "Br5": "4 Y (1 at 2.97, 2 at 2.98 and 1 at 3.00 Å)"}, "lowest_mixture_of_other_formulas": [{"formula": "Y7CoBr12", "space_group": "R-3", "share_of_atoms": 0.915, "formation_energy_eV_per_atom": -1.804, "structure_is_by_analogy": true}, {"formula": "Y4CoBr5", "space_group": "C2/m", "share_of_atoms": 0.065, "formation_energy_eV_per_atom": -1.527, "structure_is_from": "Alexandria"}, {"formula": "YCoBr", "space_group": "R-3m", "share_of_atoms": 0.02, "formation_energy_eV_per_atom": -1.102, "structure_is_from": "Alexandria"}], "energy_above_that_mixture_meV_per_atom": -5}, "structure": {"cell": {"a": 7.206, "b": 8.881, "c": 9.031, "alpha": 108.52, "beta": 97.37, "gamma": 105.78}, "sites": [["Y", "2i", 0.0282, 0.7109, 0.9122], ["Y", "2i", 0.1219, 0.0438, 0.7499], ["Y", "2i", 0.3666, 0.1388, 0.1801], ["Co", "1a", 0, 0, 0], ["Br", "2i", 0.0884, 0.3734, 0.8205], ["Br", "2i", 0.2037, 0.7312, 0.6424], ["Br", "2i", 0.2662, 0.0898, 0.4658], ["Br", "2i", 0.362, 0.4671, 0.278], ["Br", "2i", 0.4496, 0.8148, 0.0886]], "relaxed_in": "r²SCAN+rVV10", "before_relaxation": {"source": "a calculated one from the Materials Project", "space_group": "P-1", "cell": {"a": 7.279, "b": 8.957, "c": 9.124, "alpha": 108.24, "beta": 97.12, "gamma": 105.36}, "sites": [["Y", "2i", 0.0306, 0.7138, 0.9128], ["Y", "2i", 0.1235, 0.0465, 0.753], ["Y", "2i", 0.3609, 0.1353, 0.1788], ["Co", "1a", 0, 0, 0], ["Br", "2i", 0.0873, 0.3738, 0.8241], ["Br", "2i", 0.2121, 0.7385, 0.6491], ["Br", "2i", 0.2576, 0.0871, 0.4625], ["Br", "2i", 0.3536, 0.4599, 0.2748], ["Br", "2i", 0.451, 0.8162, 0.0863]]}}, "notes_on_the_results": {"notes": ["DFT reaches this structure both by itself and after a learned potential has taken the relaxation's first steps. No distortion of lower symmetry was looked for, except any that an order of spins or orbitals brings, so the crystal may be unstable against one.", "Through its 5 Br, Y1 shares edges with 2 Y, and corners with 6 Y (Y–Br–Y 77 to 175°). Through its 5 Br, Y2 shares edges with 2 Y, and corners with 7 Y (Y–Br–Y 78 to 175°). Through its 5 Br, Y3 shares edges with 3 Y, and corners with 5 Y (Y–Br–Y 77 to 174°). That count leaves out Co.", "The formation energy is relative to hcp Y (ferromagnetic in r²SCAN+rVV10, unlike the real metal; the moments lower that metal by about 40 meV per Y atom), ferromagnetic fcc Co (lower in r²SCAN+rVV10 than its usual form) and solid Br₂.", "The magnetic order is undecided, since the lowest states are too close to rank with confidence. The spins lie 7.2 Å or more apart and hardly couple, so they would be paramagnetic at all but the lowest temperatures.", "The gap depends on the order: in r²SCAN+rVV10 and on the same k-points, another state, with a net moment of 1.0 μB per formula unit, has a gap that is 0.10 eV narrower."]}, "run_times": {"relaxation_and_ground_state": ["The learned potential PET-OMat, first guess at the structure, which DFT may not use (17 atoms): 10 s on 4 vCPUs (Intel Xeon).", "r²SCAN+rVV10 single point, 29 runs: from 7 s (17 atoms, 36 k-points, light settings) to 47 s (17 atoms, 96 k-points, spin-polarised) on 16 vCPUs (AMD EPYC), summing to 13 min.", "r²SCAN+rVV10 relaxation, 2 runs (17 atoms, spin-polarised): 38 s (36 k-points, 5 steps) and 68 s (80 k-points, 6 steps) on 16 vCPUs (AMD EPYC).", "r²SCAN+rVV10 single point with band energies, 3 runs (34 atoms, 48 k-points, spin-polarised): from 98 s (bands at 30 k-points) to 2.9 min (bands at 107 k-points) on 16 vCPUs (AMD EPYC), summing to 6.4 min.", "Together these used 5.6 vCPU-hours."]}}